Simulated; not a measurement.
{"step": "SiBr2I* → SiBr2* + I*", "face": "Mo₃Si(110)", "about": "Part of a network of reactions for the thermal atomic layer deposition of Mo3Si on itself. The slab was cut from the crystal at rev-vdW-DF2's lattice (a = 4.891 Å), and is 6.7 Å thick, with its lowest 44% of atoms held and Si outermost. In rev-vdW-DF2 it had the lowest surface energy of 15 endings of 5 low-index faces that aren't polar, each in its smallest cell, at chemical potentials midway between those of the film's equilibria with its two neighbouring solids. In rev-vdW-DF2's tests of this slab with Cl, CO and an adatom, a finer k-mesh than the energies' moved an energy of adsorption by up to 0.008 eV (0.5%), a wider cell (where the site was the same) by 0.005 eV (0.3%), and more held layers by 0.05 eV (3.1%), where the percentages are of those energies' mean size.", "method": "Plane-wave PAW DFT in our DFT code. rev-vdW-DF2 made the structures and vibrations, from starts that learned potentials proposed, and r²SCAN+rVV10, optB88-vdW and RPBE are single points on those structures. optB88-vdW is close kin to rev-vdW-DF2, so their agreement shows little, and RPBE has no dispersion, so it binds large fragments too weakly. A star marks what is adsorbed. Each fragment is alone in its cell on a clean face, where a film that grows is crowded and rough. Energies are electronic, with no zero-point energy unless they say so. The slab is Mo48Si24, with its lowest 32 atoms held, in a cell of 1.35 nm² by 22.5 Å, with a dipole correction. Its k-mesh is 2×2 shifted for structures and 3×3 shifted for energies, which are extrapolated from a Gaussian smearing of 0.2 eV. Each energy had a search for lower electronic states. rev-vdW-DF2's also tested for a magnet, and the other methods have spin only where it found one. Wavenumbers are with the slab held still, so by the reduced mass the stretch of a bond to one of its atoms is too low, by up to about half where that atom is much the lighter. Reactants and products are each at their lowest found, and apart, from runs that aren't among those timed here. Atoms count as bonded within 1.22 times the sum of their covalent radii plus 0.1 Å, and hollows of different stacking aren't told apart.", "search": "The learned potential PET-MAD began 18 scans and 40 guesses with the bonds half made, and refined the lowest, which it also tried at 24 other places. Another learned potential climbed from 32 copies of the lowest tops. DFT tried 2 of the lowest paths, and a lower one may exist. Moves between sites and conformers are taken to be faster than the step. One calculator jumped between all these structures, which is the likely cause of any warning on its trajectory's energy.", "known_errors": ["Against 15 barriers of small molecules on Ru, Rh, Ir and NiAl, derived from measurements (three are those of functionals that match molecular beams, one of them RPBE), the mean absolute error was 0.41 eV (46% of the mean size) in rev-vdW-DF2, 0.50 (55%) in r²SCAN+rVV10, 0.35 (39%) in optB88-vdW and 0.16 (18%) in RPBE. On average rev-vdW-DF2 put the 7 from the gas 0.56 eV (77%) too low, the 5 splittings on the surface 0.29 eV (31%) too low and the 3 recombinations 0.28 eV (22%) too high. In rev-vdW-DF2, 29 differences between them of over 0.2 eV (0.87 on average) were 58% off, and 86% had the right sign. So rev-vdW-DF2 missed our pass mark (0.2 eV and 25%, with differences under 50% off and 85% right in sign). RPBE met it. Trends between faces are barely tested. No measured case had a halogen, a precursor or a large ligand, or was on Mo or a silicide.", "A random 162 steps were searched again on PET-MAD alone, about three times as hard and from another seed. In rev-vdW-DF2 its top was over 0.1 eV lower (about 14% of a typical barrier) in 24, and that much higher in 11. Only 10 of the lower ones were converged saddles that lead to the products, and those were at most 0.5 eV lower.", "As a test of the program alone, VASP made r²SCAN+rVV10 single points on the same structures for 1099 steps of smaller fragments without spin. Its barriers differed from our DFT code's by a mean 0.004 eV (0.6% of their mean size), and by at most 0.03."], "outcome": "The top is a saddle that was converged on DFT's forces, with a negative curvature along its mode. DFT relaxations from its two sides gave the structures before and after it. Those could stop at 0.05 eV/Å, so either may be a shelf and no true minimum.", "top_above_the_reactants_eV": {"rev-vdW-DF2": 0.12, "r²SCAN+rVV10": 0.12, "optB88-vdW": 0.13, "RPBE": 0.15, "range": "0.03 eV, 23% of their mean size (0.01 eV without RPBE)"}, "reaction_energy_eV": {"rev-vdW-DF2": 0.02, "r²SCAN+rVV10": -0.03, "optB88-vdW": 0.04, "RPBE": -0.04, "range": "0.08 eV, of values near zero (0.07 eV without RPBE)", "signs": "differ, but only by RPBE's"}, "rates": {"about": "By transition-state theory, at kT/h over the highest in free energy of the top and the two sides, with no tunnelling, diffusion or count of equivalent paths. Where two fragments meet, a constant is per site, and is to be multiplied by both coverages. The adsorbate's atoms vibrate harmonically on a rigid slab, with imaginary modes and those under 50 cm⁻¹ raised to that, which understates the entropy of what is loosely bound.", "°C": [200, 300, 400], "forward": {"rev-vdW-DF2_zero_point_change_to_the_top_eV": -0.01, "rev-vdW-DF2_prefactor_over_the_top_at_300_°C_per_s": "3.5e+12", "log10_rate_constant_per_s": {"rev-vdW-DF2": [11.3, 11.6, 11.7], "r²SCAN+rVV10": [11.3, 11.5, 11.7], "optB88-vdW": [11.2, 11.4, 11.6], "RPBE": [11.1, 11.3, 11.5], "range": [0.2, 0.3, 0.2], "range_without_RPBE": [0.1, 0.2, 0.1]}}, "backward": {"rev-vdW-DF2_zero_point_change_to_the_top_eV": -0.01, "rev-vdW-DF2_prefactor_over_the_top_at_300_°C_per_s": "2.8e+12", "log10_rate_constant_per_s": {"rev-vdW-DF2": [11.5, 11.7, 11.8], "r²SCAN+rVV10": [11.0, 11.2, 11.4], "optB88-vdW": [11.5, 11.7, 11.8], "RPBE": [10.6, 10.9, 11.2], "range": [0.9, 0.8, 0.6], "range_without_RPBE": [0.5, 0.5, 0.4]}}}, "in_rev-vdW-DF2": {"apart": {"SiBr2I*": "Si to 1 Mo and 1 Si; Br to 1 Mo; I to 1 Mo", "SiBr2*": "Br to 1 Mo; Si to 1 Mo and 1 Si", "I*": "I to 1 Mo and 1 Si"}, "along_the_path": {"before": {"eV_against_the_top_on_the_structures_mesh": -0.12, "parting_Si2–I4_Å": 2.69, "bonded": "Si to 1 Mo and 1 Si; Br to 1 Mo; I to 1 Mo"}, "top": {"eV_against_the_top_on_the_structures_mesh": 0.0, "parting_Si2–I4_Å": 3.26, "bonded": "Si to 1 Mo and 1 Si; Br to 1 Mo; I to 1 Mo and 1 Si"}, "after": {"eV_against_the_top_on_the_structures_mesh": -0.05, "parting_Si2–I4_Å": 3.73, "bonded": "Si to 1 Mo and 1 Si; Br to 1 Mo; I to 1 Mo and 1 Si"}}, "at_the_top": {"bonds_to_the_slab_Å": {"Si2–Mo(s)": [2.42], "Si2–Si(s)": [2.72], "Br3–Mo(s)": [2.79], "I4–Mo(s)": [2.93], "I4–Si(s)": [2.95]}, "own_bonds_Å": {"Br1–Si2": 2.25, "Si2–Br3": 2.37}, "bader_charge_e": -0.49, "bader_charges_e": {"Br1": -0.62, "Si2": 1.05, "Br3": -0.56, "I4": -0.36}, "work_function_eV": {"clean": 4.7, "with_it": 4.91}, "d_band_centre_of_the_bonded_atoms_when_clean_eV": -0.28, "largest_move_of_a_slab_atom_Å": 0.15, "wavenumbers_cm-1": "62i 29 38 39 64 80 86 106 114 148 323 440", "structure_Å": "Br1 0.00 0.00 3.64; Si2 -0.75 -1.01 1.77; Br3 -3.01 -1.45 2.32; I4 0.02 -4.13 2.32; Mo(s) -0.02 -1.13 -0.52; Si(s) -1.61 0.87 0.02; Mo(s) -3.15 -1.37 -0.47; Mo(s) 0.82 -4.19 -0.50; Si(s) -1.53 -3.32 -0.06"}}, "run_times": ["a search for a fragment's poses with the learned potential PET-MAD (76 atoms): 372 s on 16 vCPUs (AMD EPYC).", "a search for a step's saddles with the learned potential PET-MAD (76 atoms): 726 s on 16 vCPUs (AMD EPYC).", "rev-vdW-DF2 search for a saddle and its ends in our DFT code, with the learned potential PET-MAD choosing the steps, 2 runs (76 atoms): 226 to 2,723 s each on 16 vCPUs (AMD EPYC, Intel Xeon).", "rev-vdW-DF2 relaxation of a slab in our DFT code (72 atoms): 31 s on 16 vCPUs (AMD EPYC).", "rev-vdW-DF2 single point on a slab in our DFT code, with a search for lower electronic states, 3 runs (72 to 76 atoms): 19 to 1,121 s each on 16 vCPUs (AMD EPYC, Intel Xeon).", "r²SCAN+rVV10 single point on a slab in our DFT code, with a search for lower electronic states, 2 runs (72 to 76 atoms): 95 to 158 s each on 16 vCPUs (AMD EPYC).", "optB88-vdW single point on a slab in our DFT code, with a search for lower electronic states, 2 runs (72 to 76 atoms): 30 to 151 s each on 16 vCPUs (AMD EPYC, Intel Xeon).", "RPBE single point on a slab in our DFT code, with a search for lower electronic states, 2 runs (72 to 76 atoms): 33 to 39 s each on 16 vCPUs (AMD EPYC).", "searches for saddles and their ends with a learned potential, and not DFT (76 atoms): 15 s on one shared H100.", "rev-vdW-DF2 force constants of an adsorbate by finite differences in our DFT code (76 atoms): 360 s on 16 vCPUs (Intel Xeon)."]}